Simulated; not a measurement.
{"formula": "Na8VP4", "space_group": "Fd-3m", "property": "electric field gradients and quadrupole couplings", "method": {"name": "r²SCAN", "program": "dft", "known_error": "In our tests on 74 crystals, none a known magnet or with a U, 83 quadrupole couplings lay typically 10% from the measured ones, but small ones can be far off, and in four salts with nearly degenerate d orbitals Fe's Mössbauer splittings were mostly 1.6 to 3 times too large."}, "notes": ["The gradients are for atoms at rest. Vzz is the tensor's principal value of largest size. A coupling is the size of eQVzz/h, for the isotope's tabulated quadrupole moment Q (Stone, IAEA, INDC(NDS)-0833, 2021). A site's number counts its element's sites in the structure's order.", "The gradients are those of the magnetic state, whose order, uneven filling of the orbitals or slight distortion can give a site a gradient or an asymmetry that the structure's symmetry forbids. Where it makes a site's atoms differ, the largest is given. An NQR line leaves out the hyperfine field of that order, which would split it.", "The remaining notes are on the crystal's structure and ground state.", "r²SCAN can give a metal moments that are too large, or that the real one lacks, and can choose the wrong order."], "caution": "Some of these results are doubtful; see the notes after them.", "values": {"sites": {"Na1": {"Vzz_1e21_V_per_m2": -0.89, "asymmetry": 0.0, "Vzz_axis": "along ⟨111⟩ (towards a neighbouring V)", "isotope": "23Na", "quadrupole_coupling_size_MHz": 2.24, "highest_NQR_line_MHz": 1.12}, "Na2": {"Vzz_1e21_V_per_m2": -0.93, "asymmetry": 0.43, "Vzz_axis": "along ⟨110⟩", "isotope": "23Na", "quadrupole_coupling_size_MHz": 2.35, "highest_NQR_line_MHz": 1.21}, "V": {"Vzz_1e21_V_per_m2": 0.0}, "P": {"Vzz_1e21_V_per_m2": -0.93, "asymmetry": 0.0}}}, "structure": {"origin_choice": 2, "cell": {"a": 13.319}, "sites": [["Na", "16c", 0, 0, 0], ["Na", "48f", 0.4044, 0.125, 0.125], ["V", "8a", 0.125, 0.125, 0.125], ["P", "32e", 0.2273, 0.2273, 0.2273]], "relaxed_in": "r²SCAN", "starting_structure": "a guess, made by putting other elements into another crystal's structure, and relaxing or resizing it with learned potentials"}, "ground_state": {"method": "r²SCAN", "program": "dft", "energy_above_hull_meV_per_atom": 0, "magnetic_order": "ferromagnetic"}, "notes_on_the_results": {"notes": ["At P, a coarser mesh of k-points may change the gradient by up to a quarter, or by 0.04 × 10²¹ V/m² where it is small.", "The remaining notes are on the crystal's structure and ground state.", "The ground state's bands, in r²SCAN, touch or overlap only slightly, and that functional can close a real gap."]}, "run_times": {"this_property": ["r²SCAN single point with electric field gradients, 2 runs (26 atoms, spin-polarised): 18 s (5×5×5 k-mesh) and 37 s (6×6×6 k-mesh) on 16 vCPUs (Intel Xeon)."]}}